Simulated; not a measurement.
{"formula": "K2Hg(CN)4", "space_group": "Fd-3m", "property": "the elastic constants, and the bulk, shear and Young's moduli", "method": {"name": "small strains, starting from the crystal as relaxed in vdW-DF-cx", "program": "VASP 6.6.1", "run_in": "vdW-DF-cx", "as_run": ["VASP strained the relaxed crystal, in vdW-DF-cx."], "in_general": "The cell is strained slightly along each independent direction, its atoms are relaxed, and the elastic constants are read from the stresses, in the ground state's own method and magnetic order. The moduli are Hill's means for a dense polycrystal at 0 K. They say how a perfect crystal gives at first, and nothing of when it yields or breaks. Our DFT code, VASP or ABINIT gives the forces and stresses, and our own scripts fit the constants to them. Outside our DFT code they also relax the atoms, and they correct VASP's stress for its cutoff."}, "notes": ["VASP strained the relaxed crystal, in vdW-DF-cx."], "values": {"bulk_modulus_in_GPa": 16, "shear_modulus_in_GPa": 3, "Young's_modulus_in_GPa": 8}, "structure": {"origin_choice": 2, "cell": {"a": 12.853}, "sites": [["K", "16c", 0, 0, 0], ["Hg", "8b", 0.375, 0.375, 0.375], ["C", "32e", 0.2771, 0.2771, 0.2771], ["N", "32e", 0.2245, 0.2245, 0.2245]], "relaxed_in": "vdW-DF-cx", "starting_structure": "a calculated one from the Materials Project"}, "notes_on_the_results": {"notes": ["Elastic constants in GPa (atoms relaxed under strains of about 1%): C₁₁ = 20.3, C₁₂ = 13.5, C₄₄ = 2.3.", "A polycrystal, by Hill's mean: bulk modulus 15.8 GPa, shear modulus 2.7 GPa, Young's modulus 7.6 GPa, Poisson's ratio 0.42."]}, "run_times": {"this_calculation": ["The learned potential PET-OMat, finite-difference Hessian to precondition DFT's relaxation, 3 runs (22 atoms): 8 to 11 s each on 4 vCPUs (Intel Xeon), summing to 29 s.", "VASP, vdW-DF-cx relaxation in a fixed cell for the elastic constants, 3 runs (22 atoms, 4×4×4 k-mesh): from 1.8 min (2 steps) to 12 min (6 steps) on 32 vCPUs, summing to 25 min.", "Together these used 13 vCPU-hours."]}}